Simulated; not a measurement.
{"formula": "Li2Pd", "space_group": "P6/mmm", "property": "vacancy", "of": {"defect": "Pd vacancy", "charge": 0}, "method": {"name": "r²SCAN supercell, relaxed in a fixed cell", "program": "dft", "known_error": "In 25 pure metals the vacancy's energy was 0.3 eV from the measured one on average and up to 1.1 eV off; no alloy or metallic compound was checked, and of magnetic compounds only two oxides, whose O vacancies were 0.3 and 0.9 eV too high."}, "notes": ["It is in a supercell of 72 atoms that repeats every 10.9 Å.", "In the compound the chemical potential of Pd is at most its element's, and wherever it is lower, the vacancy costs less by as much."], "caution": "Some of these results are doubtful; see the notes after them.", "structure": {"cell": {"a": 4.224, "c": 2.682}, "sites": [["Li", "2c", "1/3", "2/3", 0], ["Pd", "1b", 0, 0, 0.5]], "relaxed_in": "r²SCAN", "starting_structure": "a measured one from the Crystallography Open Database"}, "values": {"formation_energy_with_its_atom_put_in_its_element_eV": 1.83, "the_same_with_no_atom_moved_eV": 1.88, "element_as": "fcc Pd (space group Fm-3m, ferromagnetic in r²SCAN, unlike the real metal; the moments lower that metal by about 10 meV per Pd atom)", "change_of_net_moment_muB": 0.0}, "ground_state": {"method": "r²SCAN", "program": "dft", "energy_above_hull_meV_per_atom": 0, "magnetic_order": "none"}, "notes_on_the_results": {"notes": ["Another defect let the crystal relax to a form that is 4 meV per atom lower, so the crystal may be unstable, though in a metal so small a gain may come from the sampling of k-points.", "Relaxing moves the nearest atoms: 2 Pd by 0.04 Å inwards; 12 Li by 0.04 Å outwards.", "A learned potential (PET-OMat) finds the crystal itself ready to distort, which may be its own error, so DFT started from the undistorted crystal. Other minima weren't looked for, and one may be lower."]}, "run_times": {"this_property": ["The learned potential PET-OMat, relaxations of a supercell with a vacancy (71 atoms, 1 defect position): 27 s on 16 vCPUs (AMD EPYC).", "r²SCAN relaxation in a fixed cell, 2 runs (16 k-points, 4 steps): 22 s (71 atoms) and 27 s (72 atoms) on 16 vCPUs (Intel Xeon).", "r²SCAN single point, 4 runs (71 atoms): from 9 s (16 k-points) to 58 s (16 k-points, spin-polarised) on 16 vCPUs, summing to 2.6 min.", "r²SCAN single point, 2 runs (3 atoms): 10 s (384 k-points) and 27 s (3,456 k-points) on 4 vCPUs (Intel Xeon).", "Together these used 65 vCPU-minutes.", "Its runs, timed or not, include those on the perfect crystal, but not any shared ones behind its element's energy."]}}